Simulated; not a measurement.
{"what": "the O 1s XPS line, atom by atom", "series": ["the O 1s line in this stack, by the atom's bonds and depth, with typical atoms of the commonest and the most unlike bondings", "the core lines of monoclinic HfO₂(010) between electrodes, by the electrode", "the O 1s line of O in each bonding at an interface, from that of the monoclinic HfO₂(010) there, by the stack"], "stack": "monoclinic HfO₂(010) between TiN(001) electrodes with 7.5 more O per nm²", "model": "The clean cell has 304 atoms and an area of 107 Å², with sides of 10.6 and 10.7 Å. It repeats the electrode and the oxide with no vacuum, so it's a shorted capacitor with two interfaces, whose outer planes of metal are 21.9 Å apart. The electrode is 5 atomic planes of rock-salt TiN(001). It's strained by +2.5% and −3.0% in the plane, to fit the oxide, which has r²SCAN's lattice. The oxide has 8 O atoms beyond its formula for each interface. From interface 1 to 2, its planes of 8 cations have 16, 16, 16, 16, 16, 16, 16 and 16 O atoms before, between and after them. The learned potential PET-MAD annealed its faces from 2200 K, with springs that kept the electrode whole and the layers from mixing. r²SCAN took the lowest of 3 such stacks, tried 14 local disturbances on it (none of the last round lowered it by over 0.06 eV), and relaxed its atoms and period. It is one model, and a real interface has many structures.", "method": "XPS binding energies by ΔSCF in VASP 6.6.1, with plane waves to 420 eV and PAW potentials, in the meta-GGA r²SCAN, the meta-GGA LAK and the GGA PBEsol, each self-consistent. A binding energy is the total energy with one core electron taken from one atom, less the ground state's, with the atoms held. The valence electrons relax about the hole. The hole is spherical and has no spin, and the other core electrons are frozen, so there are no multiplets, spin–orbit splittings, satellites or widths. The structures were relaxed beforehand in our DFT code's r²SCAN. The runs have the one k-point (¼, ¼, 0), 0.2 eV of Gaussian smearing and no spin. The electron goes to the Fermi level, so the cell stays neutral. The hole's periodic images are removed by this study's own model of a Gaussian charge between grounded plates, with the oxide's calculated optical permittivity. The metal's electrons screen the hole, partly on its own atom, whose gain is counted in the bands within about 1 eV of the Fermi level. Holes are made only in the metal and within about 5.5 Å of it, since in so small a cell a further one and its images can pull the oxide's conduction band down to the Fermi level. The PAW files are Hf_sv_GW, N, O and Ti_sv. Where mixing didn't settle, a run went on by direct minimisation, and any error from FEXCP is that first try's.", "known_errors": "Against measurements, this study's HSE06 values (r²SCAN's at metals) were off on average by 0.32 eV (28.4%) in 55 shifts of atoms at interfaces or defects (with the right sign in 50 of the 51 of 0.3 eV or more), 0.33 eV (12.1%) in 16 shifts between layers (with the right sign in 16 of the 16 of 0.3 eV or more) and 0.42 eV (42% of a typical shift of 1 eV) in 38 lines counted from another element's or from a metal's Fermi level. Our marks are 25% with nine right signs in ten for each of the first two groups, and 0.5 eV for the third. By those, the first misses. Without GeO₂'s values, whose miss led us to change Ge's PAW file, the first group was 0.29 eV (26.6%) off, and the first misses. 49 more measured values have no calculated one. A measured peak's assignment to a bonding is itself often inferred, and some were measured on another shell, as Ga's and Ge's 3d. Of the shifts in the first two groups, O's 12 were 0.50 eV (32.1%) off. As a test of the frozen core, HSE06's shifts between gas molecules were set against all-electron ΔSCF in PySCF: O 1s was, on average over 15 shifts, 0.02 eV (1%) off. The oxide's binding energies include this model's interface dipole, and are probably too high: against 18 measurements, such stacks' barriers for electrons in our DFT code's HSE06 were 0.8 eV off on average (25%) with oxidised interfaces and 1.3 eV (42%) with stoichiometric ones, mostly too low. In r²SCAN, in two stacks on Ru, a 4 × 4 mesh of k-points lowered the metal's line by 0.12 to 0.13 eV, which can be most of a metal atom's shift, and six of the oxide's by up to 0.06 eV (6% of a shift of 1 eV). In four stacks, twice the area moved eight of the oxide's lines by −0.07 to +0.12 eV. It raised most those whose hole draws part of an electron into the oxide, as happens where the barrier is low. ", "conventions": "A shift is positive where the binding energy is higher, and counts from a layer's mean line in the clean stack: O 1s from that of the monoclinic HfO₂(010). A mean line is that of the layer's regular inner atoms, with their mean initial state and the mean screening of up to three of them. In the oxide they are those 3 to 5.5 Å from the metal, which screens them more than it would a thick film, and so unevenly that this zero is uncertain by a few tenths of an eV. A shift's initial-state part is that of the core's Kohn–Sham level in the ground state, and its final-state part is the rest, which comes from how the hole is screened. Each binding energy is calculated as a difference from the same line in a gas, and put on an absolute scale by the measured O 1s at 539.9 eV in H₂O (as given in Huang, J. Chem. Theory Comput., 20, 7990, 2024). A shift uses no measured value. Bader charges are our DFT code's, in r²SCAN, without the hole. Atoms keep their numbers in the clean stack. A depth counts from the plane that divides two layers, which an interface's own atoms can lie on either side of.", "mean_lines": [{"line": "O 1s", "layer": "monoclinic HfO₂(010)", "inner_atoms": 32, "of_which_a_hole_counts_in_the_mean": 3, "shift_eV": "the zero", "O 1s binding energy from the Fermi level, eV": {"r²SCAN": 530.64, "LAK": 530.63, "PBEsol": 530.7}, "standard_deviation_of_their_initial_state_shifts_in_PBEsol_eV": 0.21, "part of the line that is screening by the other layers, in the continuum model, eV": -0.27}], "atoms_with_a_hole": [{"atom": "O291", "place": "1.6 Å into the monoclinic HfO₂(010) from the electrode's outer plane at interface 1", "bonds_angstrom": {"Ti120": 1.867, "Ti103": 1.983, "Hf131": 2.031}, "bond_angles_degrees": [102, 105, 135], "bader_charge": -1.19, "O 1s shift, eV": {"r²SCAN": -0.82, "LAK": -0.85, "PBEsol": -0.75}, "parts_of_PBEsol's_shift_eV": {"initial_state": -0.08, "final_state": -0.67}, "O 1s binding energy from the Fermi level, eV": {"r²SCAN": 529.82, "LAK": 529.78, "PBEsol": 529.95}, "its_gain_of_electrons_with_the_hole_in_r²SCAN": -0.01}, {"atom": "O289", "place": "1.6 Å into the monoclinic HfO₂(010) from the electrode's outer plane at interface 1", "bonds_angstrom": {"Ti115": 1.779, "Hf132": 1.962}, "bond_angles_degrees": [127], "bader_charge": -1.16, "O 1s shift, eV": {"r²SCAN": -1.22, "LAK": -1.23, "PBEsol": -1.15}, "parts_of_PBEsol's_shift_eV": {"initial_state": -0.42, "final_state": -0.73}, "O 1s binding energy from the Fermi level, eV": {"r²SCAN": 529.42, "LAK": 529.4, "PBEsol": 529.54}, "its_gain_of_electrons_with_the_hole_in_r²SCAN": -0.01}, {"atom": "O144", "place": "4.5 Å into the monoclinic HfO₂(010) from the electrode's outer plane at interface 1", "bonds_angstrom": {"Hf154": 2.065, "Hf132": 2.091, "Hf160": 2.234, "Hf134": 2.383}, "bader_charge": -1.38, "O 1s shift, eV": {"r²SCAN": 0.25, "LAK": 0.24, "PBEsol": 0.24}, "parts_of_PBEsol's_shift_eV": {"initial_state": 0.21, "final_state": 0.03}, "O 1s binding energy from the Fermi level, eV": {"r²SCAN": 530.89, "LAK": 530.87, "PBEsol": 530.94}, "its_gain_of_electrons_with_the_hole_in_r²SCAN": 0.0}, {"atom": "O262", "place": "4.6 Å into the monoclinic HfO₂(010) from the electrode's outer plane at interface 2", "bonds_angstrom": {"Hf275": 2.06, "Hf249": 2.114, "Hf256": 2.152, "Hf278": 2.812}, "bader_charge": -1.35, "O 1s shift, eV": {"r²SCAN": -0.03, "LAK": -0.03, "PBEsol": -0.03}, "parts_of_PBEsol's_shift_eV": {"initial_state": -0.01, "final_state": -0.02}, "O 1s binding energy from the Fermi level, eV": {"r²SCAN": 530.61, "LAK": 530.6, "PBEsol": 530.67}, "its_gain_of_electrons_with_the_hole_in_r²SCAN": 0.0}, {"atom": "O269", "place": "4.4 Å into the monoclinic HfO₂(010) from the electrode's outer plane at interface 2", "bonds_angstrom": {"Hf253": 1.998, "Hf277": 2.083, "Hf273": 2.123}, "bond_angles_degrees": [105, 114, 120], "bader_charge": -1.33, "O 1s shift, eV": {"r²SCAN": -0.28, "LAK": -0.28, "PBEsol": -0.28}, "parts_of_PBEsol's_shift_eV": {"initial_state": -0.26, "final_state": -0.02}, "O 1s binding energy from the Fermi level, eV": {"r²SCAN": 530.36, "LAK": 530.35, "PBEsol": 530.42}, "its_gain_of_electrons_with_the_hole_in_r²SCAN": 0.0}, {"atom": "O281", "place": "2.1 Å into the monoclinic HfO₂(010) from the electrode's outer plane at interface 2", "bonds_angstrom": {"Ti8": 1.925, "Hf277": 2.045, "Hf273": 2.082}, "bond_angles_degrees": [107, 108, 145], "bader_charge": -1.25, "O 1s shift, eV": {"r²SCAN": -0.69, "LAK": -0.72, "PBEsol": -0.63}, "parts_of_PBEsol's_shift_eV": {"initial_state": -0.17, "final_state": -0.46}, "O 1s binding energy from the Fermi level, eV": {"r²SCAN": 529.95, "LAK": 529.91, "PBEsol": 530.07}, "its_gain_of_electrons_with_the_hole_in_r²SCAN": -0.01}, {"atom": "O298", "place": "2.1 Å into the monoclinic HfO₂(010) from the electrode's outer plane at interface 2", "bonds_angstrom": {"Ti15": 2.046, "Ti7": 2.137, "Hf277": 2.168, "Hf275": 2.178}, "bader_charge": -1.26, "O 1s shift, eV": {"r²SCAN": -0.89, "LAK": -0.93, "PBEsol": -0.79}, "parts_of_PBEsol's_shift_eV": {"initial_state": -0.18, "final_state": -0.61}, "O 1s binding energy from the Fermi level, eV": {"r²SCAN": 529.75, "LAK": 529.71, "PBEsol": 529.91}, "its_gain_of_electrons_with_the_hole_in_r²SCAN": 0.0}], "agreement_of_the_functionals_on_those_shifts": {"margin": 0.1, "all methods": {"on_each_atom's_sign": {"agree": 6, "disagree": 0, "too_close_to_tell": 1}, "on_each_pair's_order": {"agree": 20, "disagree": 0, "too_close_to_tell": 1}}, "LAK against r²SCAN": {"on_each_atom's_sign": {"agree": 6, "disagree": 0, "too_close_to_tell": 1}, "on_each_pair's_order": {"agree": 20, "disagree": 0, "too_close_to_tell": 1}, "mean_difference": -0.0171, "mean_absolute_difference_as_percent_of_the_mean_size": 2.9, "mean_absolute_difference_in_changes_between_atoms_as_percent_of_their_mean_size": 3.0}, "PBEsol against r²SCAN": {"on_each_atom's_sign": {"agree": 6, "disagree": 0, "too_close_to_tell": 1}, "on_each_pair's_order": {"agree": 20, "disagree": 0, "too_close_to_tell": 1}, "mean_difference": 0.0414, "mean_absolute_difference_as_percent_of_the_mean_size": 7.4, "mean_absolute_difference_in_changes_between_atoms_as_percent_of_their_mean_size": 8.1}}, "PBEsol's initial-state shifts of all the O atoms, with no hole": [{"layer": "monoclinic HfO₂(010)", "bonded_to": "three Hf", "atoms": 46, "mean_eV": -0.21, "range_eV": [-0.32, 0.0]}, {"layer": "monoclinic HfO₂(010)", "bonded_to": "four Hf", "atoms": 50, "mean_eV": 0.23, "range_eV": [-0.08, 0.36]}, {"layer": "monoclinic HfO₂(010)", "bonded_to": "two Hf and one Ti", "atoms": 12, "mean_eV": -0.12, "range_eV": [-0.29, 0.1]}, {"layer": "monoclinic HfO₂(010)", "bonded_to": "two Hf and two Ti", "atoms": 6, "mean_eV": 0.05, "range_eV": [-0.18, 0.19]}, {"layer": "monoclinic HfO₂(010)", "bonded_to": "one Hf and one Ti", "atoms": 4, "mean_eV": -0.34, "range_eV": [-0.42, -0.27]}, {"layer": "monoclinic HfO₂(010)", "bonded_to": "two Ti and one Hf", "atoms": 10, "mean_eV": -0.02, "range_eV": [-0.14, 0.25]}], "median minutes for one hole on 32 CPUs, with each functional starting from the last one's orbitals": {"PBEsol": 12.5, "r²SCAN": 10.5, "LAK": 10.0}, "run_times": ["single points of the ground state in VASP, in PBEsol, then r²SCAN, then LAK (304 atoms): 3,505 s on 32 vCPUs (AMD EPYC).", "single points with a core hole in VASP, in PBEsol, then r²SCAN, then LAK, 7 runs (304 atoms): 1,310 to 3,320 s each on 32 vCPUs (AMD EPYC, Intel Xeon)."]}